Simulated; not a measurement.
{"step": "BHCl2* → BCl2* + H*", "face": "Rh(100)", "about": "Part of a network of reactions for the thermal atomic layer deposition of Rh on itself. The slab was cut from the crystal at rev-vdW-DF2's lattice (a = 3.811 Å), and is 7.6 Å thick, with its lowest 60% of atoms held. In rev-vdW-DF2 its surface energy is 14% above that of the lowest face that was tried, (111). In rev-vdW-DF2's tests of this slab with Cl, CO and an adatom, a finer k-mesh than the energies' moved an energy of adsorption by up to 0.01 eV (0.6%), a wider cell (where the site was the same) by 0.007 eV (0.4%), and more held layers by 0.02 eV (1.1%), where the percentages are of those energies' mean size.", "method": "Plane-wave PAW DFT in our DFT code. rev-vdW-DF2 made the structures and vibrations, from starts that learned potentials proposed, and r²SCAN+rVV10, optB88-vdW and RPBE are single points on those structures. optB88-vdW is close kin to rev-vdW-DF2, so their agreement shows little, and RPBE has no dispersion, so it binds large fragments too weakly. A star marks what is adsorbed. Each fragment is alone in its cell on a clean face, where a film that grows is crowded and rough. Energies are electronic, with no zero-point energy unless they say so. The slab is Rh80, with its lowest 48 atoms held, in a cell of 1.16 nm² by 22.5 Å, with a dipole correction. Its k-mesh is 2×2 shifted for structures and 3×3 for energies, which are extrapolated from a Gaussian smearing of 0.2 eV. Each energy had a search for lower electronic states. rev-vdW-DF2's also tested for a magnet, and the other methods have spin only where it found one. Wavenumbers are with the slab held still, so by the reduced mass the stretch of a bond to one of its atoms is too low, by up to about half where that atom is much the lighter. Reactants and products are each at their lowest found, and apart, from runs that aren't among those timed here. Free molecules and solids were relaxed in rev-vdW-DF2 too, in cells and meshes of their own, and each method has one cutoff for them and the slab. Atoms count as bonded within 1.22 times the sum of their covalent radii plus 0.1 Å, and hollows of different stacking aren't told apart.", "search": "The learned potential PET-MAD began 18 scans and 40 guesses with the bonds half made, and refined the lowest, which it also tried at 24 other places. Another learned potential climbed from 32 copies of the lowest tops. DFT tried 3 of the lowest paths, and a lower one may exist. Moves between sites and conformers are taken to be faster than the step. One calculator jumped between all these structures, which is the likely cause of any warning on its trajectory's energy.", "known_errors": ["Against 15 barriers of small molecules on Ru, Rh, Ir and NiAl, derived from measurements (three are those of functionals that match molecular beams, one of them RPBE), the mean absolute error was 0.41 eV (46% of the mean size) in rev-vdW-DF2, 0.50 (55%) in r²SCAN+rVV10, 0.35 (39%) in optB88-vdW and 0.16 (18%) in RPBE. On average rev-vdW-DF2 put the 7 from the gas 0.56 eV (77%) too low, the 5 splittings on the surface 0.29 eV (31%) too low and the 3 recombinations 0.28 eV (22%) too high. In rev-vdW-DF2, 29 differences between them of over 0.2 eV (0.87 on average) were 58% off, and 86% had the right sign. So rev-vdW-DF2 missed our pass mark (0.2 eV and 25%, with differences under 50% off and 85% right in sign). RPBE met it. Trends between faces are barely tested. No measured case had a halogen, a precursor or a large ligand, or was on Mo or a silicide.", "A random 162 steps were searched again on PET-MAD alone, about three times as hard and from another seed. In rev-vdW-DF2 its top was over 0.1 eV lower (about 14% of a typical barrier) in 24, and that much higher in 11. Only 10 of the lower ones were converged saddles that lead to the products, and those were at most 0.5 eV lower.", "As a test of the program alone, VASP made r²SCAN+rVV10 single points on the same structures for 1099 steps of smaller fragments without spin. Its barriers differed from our DFT code's by a mean 0.004 eV (0.6% of their mean size), and by at most 0.03."], "outcome": "The top is a saddle that was converged on DFT's forces, with a negative curvature along its mode. DFT relaxations from its two sides gave the structures before and after it. Those could stop at 0.05 eV/Å, so either may be a shelf and no true minimum. The saddle's mode hardly changes the reacting B–H distance, so it's mainly another motion, such as a turn, a slide or an approach to the slab.", "top_above_the_reactants_eV": {"rev-vdW-DF2": 0.0, "r²SCAN+rVV10": 0.0, "optB88-vdW": 0.0, "RPBE": 0.0, "range": "0.00 eV, of values near zero (0.00 eV without RPBE)"}, "top_above_the_free_molecule_eV": {"rev-vdW-DF2": -1.95, "r²SCAN+rVV10": -2.33, "optB88-vdW": -1.86, "RPBE": -0.92, "range": "1.41 eV, 80% of their mean size (0.47 eV without RPBE)", "signs": "agree"}, "reaction_energy_eV": {"rev-vdW-DF2": -0.28, "r²SCAN+rVV10": -0.31, "optB88-vdW": -0.27, "RPBE": -0.24, "range": "0.07 eV, 25% of their mean size (0.04 eV without RPBE)", "signs": "agree"}, "rates": {"about": "By transition-state theory, at kT/h over the highest in free energy of the top and the two sides, with no tunnelling, diffusion or count of equivalent paths. Where two fragments meet, a constant is per site, and is to be multiplied by both coverages. The adsorbate's atoms vibrate harmonically on a rigid slab, with imaginary modes and those under 50 cm⁻¹ raised to that, which understates the entropy of what is loosely bound.", "°C": [200, 300, 400], "forward": {"rev-vdW-DF2_zero_point_change_to_the_top_eV": -0.02, "rev-vdW-DF2_prefactor_over_the_top_at_300_°C_per_s": "3.7e+12", "log10_rate_constant_per_s": {"rev-vdW-DF2": [12.7, 12.7, 12.7], "r²SCAN+rVV10": [12.7, 12.7, 12.7], "optB88-vdW": [12.7, 12.7, 12.7], "RPBE": [12.7, 12.7, 12.7], "range": [0.0, 0.0, 0.0], "range_without_RPBE": [0.0, 0.0, 0.0]}}, "backward": {"rev-vdW-DF2_zero_point_change_to_the_top_eV": 0.03, "rev-vdW-DF2_prefactor_over_the_top_at_300_°C_per_s": "3.1e+12", "log10_rate_constant_per_s": {"rev-vdW-DF2": [9.2, 9.7, 10.2], "r²SCAN+rVV10": [8.9, 9.5, 9.9], "optB88-vdW": [9.3, 9.8, 10.2], "RPBE": [9.6, 10.1, 10.4], "range": [0.7, 0.6, 0.5], "range_without_RPBE": [0.4, 0.3, 0.3]}}, "from_the_gas": {"about": "Of an ideal gas that is trapped at every collision, and then either leaves or takes this step, on 15 sites a nm².", "collisions_per_site_and_s_at_10_Pa": [8900.0, 8100.0, 7400.0], "log10_chance_per_collision": {"rev-vdW-DF2": [0.0, 0.0, 0.0], "r²SCAN+rVV10": [0.0, 0.0, 0.0], "optB88-vdW": [0.0, 0.0, 0.0], "RPBE": [0.0, 0.0, 0.0], "range": [0.0, 0.0, 0.0], "range_without_RPBE": [0.0, 0.0, 0.0]}}}, "in_rev-vdW-DF2": {"apart": {"BHCl2*": "Cl to 2 Rh; B to 2 Rh; H to 1 Rh", "BCl2*": "B to 2 Rh; Cl to 2 Rh", "H*": "H to 2 Rh"}, "along_the_path": {"before": {"eV_against_the_top_on_the_structures_mesh": 0.0, "parting_B2–H3_Å": 1.41, "bonded": "Cl to 2 Rh; B to 2 Rh; H to 1 Rh"}, "top": {"eV_against_the_top_on_the_structures_mesh": 0.0, "parting_B2–H3_Å": 1.43, "bonded": "Cl to 2 Rh; B to 2 Rh; H to 1 Rh"}, "after": {"eV_against_the_top_on_the_structures_mesh": -1.51, "parting_B2–H3_Å": 3.12, "bonded": "Cl to 4 Rh; B to 4 Rh; H to 2 Rh"}}, "at_the_top": {"bonds_to_the_slab_Å": {"Cl1–Rh(s)": [2.42, 2.45], "B2–Rh(s)": [2.08, 2.15], "H3–Rh(s)": [1.66]}, "own_bonds_Å": {"Cl1–B2": 2.2, "B2–H3": 1.43, "B2–Cl4": 1.78}, "bader_charge_e": -0.24, "bader_charges_e": {"Cl1": -0.41, "B2": 1.04, "H3": -0.22, "Cl4": -0.65}, "work_function_eV": {"clean": 5.37, "with_it": 5.4}, "d_band_centre_of_the_bonded_atoms_when_clean_eV": -1.7, "largest_move_of_a_slab_atom_Å": 0.14, "wavenumbers_cm-1": "158i 61 74 132 144 205 270 401 513 775 1001 1776", "structure_Å": "Cl1 0.00 0.00 2.02; B2 0.04 2.18 1.69; H3 -1.38 2.36 1.78; Cl4 0.65 2.87 3.21; Rh(s) -1.43 -0.30 0.06; Rh(s) 1.39 -0.28 0.06; Rh(s) -1.40 2.46 0.13; Rh(s) 1.30 2.42 0.04"}}, "notes": ["Past the top further bonds part, to give BCl* + Cl* + H*, so the path doesn't end at the equation's products, and any backward rate follows only from detailed balance.", "No barrier was sought between the gas and its adsorbed state."], "run_times": ["a search for a fragment's poses with the learned potential PET-MAD (84 atoms): 768 s on 16 vCPUs (AMD EPYC).", "a search for a step's saddles with the learned potential PET-MAD (84 atoms): 1,307 s on 16 vCPUs (AMD EPYC).", "rev-vdW-DF2 search for a saddle and its ends in our DFT code, with the learned potential PET-MAD choosing the steps, 2 runs (84 atoms): 885 to 2,050 s each on 16 vCPUs (AMD EPYC, Intel Xeon).", "rev-vdW-DF2 relaxation of a slab in our DFT code (80 atoms): 67 s on 16 vCPUs (Intel Xeon).", "rev-vdW-DF2 single point on a slab in our DFT code, with a search for lower electronic states, 3 runs (80 to 84 atoms): 26 to 531 s each on 16 vCPUs (AMD EPYC).", "r²SCAN+rVV10 single point on a slab in our DFT code, with a search for lower electronic states, 2 runs (80 to 84 atoms): 237 to 309 s each on 16 vCPUs (Intel Xeon).", "optB88-vdW single point on a slab in our DFT code, with a search for lower electronic states, 2 runs (80 to 84 atoms): 54 to 98 s each on 16 vCPUs (AMD EPYC, Intel Xeon).", "RPBE single point on a slab in our DFT code, with a search for lower electronic states, 2 runs (80 to 84 atoms): 41 to 89 s each on 16 vCPUs (Intel Xeon).", "searches for saddles and their ends with a learned potential, and not DFT (84 atoms): 19 s on one shared H100.", "rev-vdW-DF2 force constants of an adsorbate by finite differences in our DFT code (84 atoms): 767 s on 16 vCPUs (Intel Xeon)."]}